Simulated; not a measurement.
{"material": "amorphous Zr₆₉Ba₁₆Nb₁₅ oxide", "family": "optical oxide films and glasses", "design": {"base": "Zr", "second": "Nb", "second_percent": 15, "third": "Ba", "third_percent": 16, "fourth": null, "fourth_percent": 0}, "nominal_atomic_percent": {"Ba": 5.49, "Nb": 5.15, "O": 65.69, "Zr": 23.67}, "method": "One cell of this glass, which learned potentials quenched from the melt and DFT then relaxed. One cell's values scatter about the glass's. Springs kept the hot anions from pairing. So fast a quench leaves more disorder than a real glass has, and the composition may really crystallise or unmix. VASP then calculated the cells in r²SCAN+rVV10 at one k-point, without spin. A cell counts as relaxed if no force is over 0.15 eV/Å. A learned potential proposes how the ions follow a strain or a field, and directions in which it slides are pinned. That can leave one cell's modulus a fifth too high. The moduli are Voigt's averages, an upper bound. Neighbours are counted within 1.32 times the cation's usual distance to its three nearest anions, and their means are over the cations. The mean bond length averages each kind of bond's median. The formation energy is from the elements' crystals and molecules, whose runs had their own cutoff and k-meshes, with no correction. The electrons' responses are plain r²SCAN's. The spectrum is of independent electrons on a finer mesh, with the empty bands raised by HSE06's shift. Tauc's line is fitted where α is 30,000 to 200,000 per cm, and no gap is given where it ends well below the cells' lowest transitions. The index is at 633 nm, from ε∞ in a finite field, with that spectrum's dispersion.", "check_against_measurements": {"summary": "Against measurements on dense films and bulk glasses of oxides and oxynitrides, this method's mean error, and its root-mean-square error in a change, were: density 1% low and 5% (45 cases); Young's modulus 18% low and 21% (29 cases); index 1% high and 3% (34 cases); dielectric constant κ 3% low and 37% (76 cases); Tauc gap 13% low and 23% (31 cases, and 1 with no value). Over amorphous materials of all sorts, they were 1% high and 2% for 50 bond lengths, and 1% high and 13% for 53 coordination numbers. No formation energy or thermal conductivity was compared.", "properties": {"density": {"bar": "met", "least_change_taken_as_resolved": "12%"}, "Young's modulus": {"bar": "missed, with an error in a change of 21% (23% among films), against a bar of 11% and 64% for predicting no change", "least_change_taken_as_resolved": "26%"}, "refractive index": {"bar": "missed, with an error in a change of 4.1% among films, against a bar of 3.5% and 19% for predicting no change", "least_change_taken_as_resolved": "7%"}, "dielectric constant κ": {"bar": "missed, with an error in a change of 37% (45% among films), against a bar of 15% and 90% for predicting no change", "least_change_taken_as_resolved": "57%"}, "Tauc gap": {"bar": "missed, with an error in a change of 23%, against a bar of 9% and 39% for predicting no change", "least_change_taken_as_resolved": "26%"}, "mean bond length": {"bar": "missed, with an error in a change of 2.7% among films, against a bar of 2% and 22% for predicting no change", "least_change_taken_as_resolved": "4%"}, "mean coordination number": {"bar": "missed, with an error in a change of 13% (15% among films), against a bar of 10% and 69% for predicting no change", "least_change_taken_as_resolved": "17%"}}}, "known_limit": "In the comparison with measurements, five of nine films with much La or Zr had a calculated κ of 1.6 to 1.8 times the measured one, though two of LaLuO₃ had a third too little. So a rise in κ that comes from adding either may not be real.", "atoms_in_the_cell": {"Ba": 6, "Nb": 4, "O": 64, "Zr": 24}, "density_g_per_cm3": 5.571, "youngs_modulus_gpa": 136.059, "mean_coordination": 6.912, "mean_bond_length_angstrom": 2.282, "formation_energy_ev_per_atom": -3.549, "bulk_modulus_gpa": 127.335, "shear_modulus_gpa": 51.463, "failures": [], "structure_from_the_learned_potential": {"cubic_cell_side_angstrom": 10.97, "positions_angstrom": {"Ba": [[8.546, 7.647, 9.792], [4.408, 10.82, 8.43], [9.808, 3.292, 10.067], [1.81, 8.47, 2.432], [5.082, 5.708, 3.782], [0.876, 9.786, 9.314]], "Nb": [[7.023, 7.952, 6.593], [1.296, 10.338, 5.64], [2.848, 0.842, 0.659], [1.063, 5.993, 9.384]], "O": [[5.72, 9.313, 6.65], [8.369, 6.322, 5.919], [6.908, 9.43, 0.205], [3.06, 5.386, 10.081], [6.728, 6.922, 2.093], [10.546, 1.725, 8.147], [5.221, 0.358, 4.534], [9.733, 7.371, 2.424], [1.781, 1.462, 2.249], [9.305, 10.263, 9.327], [6.453, 7.018, 8.043], [10.627, 6.453, 8.137], [3.07, 9.259, 6.383], [7.736, 0.111, 6.033], [0.887, 4.793, 0.209], [4.667, 2.982, 4.809], [4.993, 9.288, 2.718], [4.237, 8.395, 9.734], [1.397, 5.924, 2.585], [4.408, 1.448, 2.153], [9.496, 1.719, 1.131], [0.74, 8.672, 6.526], [1.159, 4.072, 8.662], [4.936, 2.115, 9.832], [9.99, 1.399, 3.683], [4.086, 10.439, 0.422], [8.103, 2.34, 6.961], [0.227, 10.178, 3.832], [8.62, 8.563, 7.379], [2.633, 5.036, 5.564], [0.395, 7.216, 10.689], [2.286, 7.035, 8.339], [1.42, 10.526, 0.749], [7.961, 3.528, 4.659], [5.563, 1.761, 7.228], [2.336, 1.237, 9.831], [7.11, 3.695, 2.04], [10.344, 10.903, 6.181], [4.269, 6.319, 6.84], [3.203, 2.986, 0.507], [3.689, 6.992, 1.377], [7.444, 1.266, 3.666], [10.653, 3.97, 6.029], [1.583, 2.532, 4.973], [6.38, 7.82, 4.711], [9.787, 10.108, 1.051], [8.228, 4.437, 8.372], [4.783, 4.358, 8.581], [6.335, 4.108, 6.482], [6.792, 3.755, 10.466], [1.73, 0.573, 6.951], [0.594, 6.469, 5.176], [2.994, 2.82, 7.425], [7.823, 1.375, 9.352], [9.128, 8.639, 4.872], [10.272, 4.293, 2.921], [8.903, 5.484, 0.401], [5.917, 6.654, 10.534], [2.733, 3.881, 3.065], [2.729, 10.743, 4.345], [3.375, 7.668, 4.431], [4.916, 4.643, 1.343], [6.751, 1.098, 1.01], [7.806, 9.885, 2.958]], "Zr": [[4.5, 6.59, 8.91], [4.289, 4.137, 6.547], [6.631, 3.028, 8.522], [6.906, 5.334, 0.776], [8.94, 0.549, 7.706], [3.154, 3.303, 9.441], [10.561, 5.81, 1.535], [8.622, 4.334, 6.432], [5.47, 2.717, 0.74], [10.903, 0.46, 2.064], [10.104, 7.407, 6.256], [3.183, 1.873, 3.852], [0.952, 2.63, 7.01], [6.556, 1.997, 5.482], [5.101, 8.356, 0.627], [2.431, 7.135, 6.135], [1.096, 4.527, 4.26], [8.027, 7.976, 3.245], [4.531, 9.365, 4.903], [9.04, 10.752, 4.557], [8.707, 2.846, 2.919], [8.275, 0.016, 0.042], [2.835, 5.044, 1.27], [6.031, 0.067, 2.617]]}}, "structure_relaxed_by_dft": {"cubic_cell_side_angstrom": 10.953, "positions_angstrom": {"Ba": [[8.541, 7.631, 9.773], [4.353, 10.825, 8.379], [9.792, 3.285, 10.057], [1.797, 8.44, 2.442], [5.081, 5.675, 3.801], [0.87, 9.771, 9.298]], "Nb": [[7.023, 7.974, 6.581], [1.302, 10.326, 5.64], [2.861, 0.841, 0.65], [1.068, 5.98, 9.375]], "O": [[5.698, 9.31, 6.648], [8.363, 6.327, 5.903], [6.906, 9.414, 0.225], [3.046, 5.384, 10.065], [6.694, 6.931, 2.083], [10.524, 1.724, 8.138], [5.254, 0.334, 4.539], [9.716, 7.36, 2.427], [1.778, 1.463, 2.231], [9.291, 10.25, 9.315], [6.459, 7.017, 8.021], [10.604, 6.459, 8.133], [3.057, 9.241, 6.361], [7.716, 0.098, 6.023], [0.879, 4.774, 0.204], [4.671, 2.972, 4.789], [4.981, 9.269, 2.709], [4.237, 8.39, 9.7], [1.388, 5.909, 2.582], [4.396, 1.433, 2.152], [9.485, 1.702, 1.123], [0.74, 8.663, 6.523], [1.144, 4.075, 8.647], [4.91, 2.099, 9.838], [9.984, 1.403, 3.675], [4.103, 10.416, 0.418], [8.086, 2.335, 6.945], [0.226, 10.161, 3.823], [8.627, 8.572, 7.374], [2.62, 4.993, 5.582], [0.403, 7.202, 10.686], [2.29, 7.022, 8.319], [1.445, 10.495, 0.757], [7.941, 3.522, 4.637], [5.507, 1.815, 7.203], [2.31, 1.247, 9.816], [7.082, 3.688, 2.039], [10.337, 10.902, 6.167], [4.283, 6.293, 6.815], [3.192, 2.99, 0.518], [3.669, 6.988, 1.358], [7.442, 1.26, 3.648], [10.626, 3.981, 6.015], [1.554, 2.506, 4.966], [6.367, 7.811, 4.71], [9.801, 10.073, 1.029], [8.217, 4.431, 8.366], [4.776, 4.346, 8.578], [6.34, 4.127, 6.466], [6.772, 3.755, 10.453], [1.733, 0.564, 6.96], [0.606, 6.463, 5.165], [2.977, 2.801, 7.43], [7.793, 1.369, 9.329], [9.094, 8.632, 4.873], [10.254, 4.274, 2.917], [8.889, 5.474, 0.396], [5.909, 6.638, 10.509], [2.726, 3.87, 3.069], [2.741, 10.74, 4.343], [3.38, 7.628, 4.424], [4.907, 4.647, 1.358], [6.752, 1.108, 1.016], [7.807, 9.878, 2.935]], "Zr": [[4.508, 6.578, 8.886], [4.297, 4.095, 6.544], [6.626, 3.024, 8.518], [6.888, 5.334, 0.781], [8.924, 0.541, 7.695], [3.148, 3.296, 9.436], [10.541, 5.796, 1.535], [8.587, 4.334, 6.412], [5.468, 2.716, 0.752], [10.9, 0.446, 2.058], [10.098, 7.401, 6.251], [3.157, 1.9, 3.834], [0.941, 2.634, 7.001], [6.557, 1.984, 5.467], [5.093, 8.35, 0.624], [2.44, 7.101, 6.129], [1.077, 4.527, 4.265], [8.007, 7.967, 3.238], [4.529, 9.347, 4.885], [9.032, 10.741, 4.541], [8.694, 2.827, 2.903], [8.274, 0.014, 0.053], [2.832, 5.044, 1.271], [6.022, 0.063, 2.611]]}}, "run_times": ["melt and quench on the learned potential PET-MAD-S 1.6 (with VASP's single points, to correct its pressure), 6 runs (98 to 103 atoms): 6,370 to 7,960 s each on 4 vCPUs (AMD EPYC).", "r²SCAN+rVV10 relaxation in VASP, 6 runs (98 to 103 atoms): 402 to 1,236 s each on 16 vCPUs (AMD EPYC, Intel Xeon).", "r²SCAN response to a field in VASP, 4 runs (98 to 103 atoms): 1,651 to 3,218 s each on 16 vCPUs (AMD EPYC, Intel Xeon).", "r²SCAN+rVV10 force constants in VASP, 4 runs (98 to 103 atoms): 615 to 992 s each on 16 vCPUs (AMD EPYC, Intel Xeon).", "r²SCAN+rVV10 elastic constants in VASP, 6 runs (98 to 103 atoms): 1,011 to 2,047 s each on 16 vCPUs (AMD EPYC, Intel Xeon).", "HSE06 levels in VASP, 4 runs (98 to 103 atoms): 316 to 839 s each on 16 vCPUs (AMD EPYC, Intel Xeon).", "r²SCAN optical spectrum in VASP, 4 runs (98 to 103 atoms): 1,196 to 1,811 s each on 16 vCPUs (AMD EPYC, Intel Xeon)."]}